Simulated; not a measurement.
{"defect": "interstitial O", "place": "1.6 Å into the amorphous HfO₂ from interface 3, the second interface of SiO₂ with HfO₂", "stack": "HfO₂/SiO₂ on Si(110)", "series": ["interstitial O in a stack of HfO₂/SiO₂ on Si(110), by its depth at interface 3, the second interface of SiO₂ with HfO₂"], "model": "The clean cell has 290 atoms and is 10.9 × 11.5 Å in the plane. It repeats 15 Å of Si, 5 Å of amorphous SiO₂, 10 Å of amorphous HfO₂ and 5 Å of amorphous SiO₂, with no vacuum. The cell is a periodic stack of 15 Å of Si(110), at its own r²SCAN lattice in the plane, and 10 Å of amorphous HfO₂, of about 8.9 g/cm³, with 5 Å of amorphous SiO₂ between them on each side. The channel's two faces have 20 Si–O and 4 Si–H bonds. The film has just enough oxygen to close every shell. The learned potentials NEP89 and PET-MAD melted the film and cooled it over about 160 ps, with restraints that kept the faces' chosen bonds, the layers and a small dipole, and kept it from crystallising. It was chosen from several such quenches for a clean gap and a weak field in the channel, in r²SCAN. r²SCAN made and undid 24 defects in it, to let it settle, and relaxed its atoms and its period. A real interface has many local structures, and this is only one model.", "method": "Plane-wave PAW DFT in our DFT code, with waves that fade out about a cutoff of 510 eV and end at 561, the one k-point (¼, ¼, ¼) and 0.01 eV of Gaussian smearing. The meta-GGA r²SCAN and the screened hybrid HSE06 each relaxed all the atoms, at a fixed lattice. The learned potential PET-MAD, which knows no charge, relaxed 107 starts near this site and proposed 32 forms. Rough neutral single points, and then the relaxed states' orbitals, suggested which charges could be stable with the Fermi level between about -1.6 and 2.7 eV on HSE06's scale below. No charge past ±4 was tried, nor past ±2 in a cell that differs from the clean one only by an O atom or an added H. r²SCAN relaxed the likeliest forms, and some that were built by rule, with the charge 0, −1 or −2. In each charge that it held, it also relaxed any new form among the lowest two that another learned potential found from those forms and 32 or more distortions. That search had two rounds, whose starts and forms are counted together, repeats included. The second had more and other distortions, and handed up to twice as many forms to r²SCAN. HSE06 relaxed the lowest of them and further starts, with the charge 0, −1 or −2. Each charge's lowest state was then solved again, in every functional, with a free spin and a search for lower electronic states. A charge counts only if it stays at the defect. Its periodic images are removed by this study's own solution of Komsa and Pasquarello's model, with a Gaussian charge and a fitted dipole between layers of calculated permittivity, lined up at the far atoms. As a check, HSE06 relaxed each state again in a cell of twice the area, without that search. A layer's band edges are calculated apart, in the same functional on a k-mesh, and lined up by the potential at its inner atoms. They are the bulk material's, and lack a thin layer's confinement, though a monolayer's are those of the lone sheet. A crystal's have r²SCAN's shift from spin–orbit coupling, which nothing else has, and a glass's lie in the tails of its bands. No energy has vibrations or temperature.", "known_errors": "Against 10 measured levels of dangling bonds at Si and SiC under SiO₂, HSE06 was 0.58 eV off on average (28% of the gap). That failed our check, as it did no better between like cases than predicting no change. On Si its +1/0 levels were on average 0.31 eV too low (28%), and its 0/−1 levels 0.13 eV too high (12%). On SiC those of a C adatom over a second-layer C, which may not be the measured centre, were 2.01 eV too high (62%). Against 46 measured levels of main-group defects in bulk crystals, placed in the middle of such stacks' channels, HSE06 gave a value for 43, and was 0.13 eV off on average (7% of the gap). That missed our marks, but beat predicting no change between like cases. Against 24 measured levels of transition metals placed likewise, HSE06 was 0.18 eV off on average (13% of the gap). That passed our check. Against 9 measured levels in insulators, which are less surely assigned, HSE06 gave a value for 7, and was 0.54 eV off on average (8% of the insulator's calculated gap), mostly too low. That missed our marks, but beat predicting no change between like cases. Against 36 measured valence offsets at insulators, HSE06 was 0.73 eV off on average (36% of their size), mostly too low. That missed our marks, but beat predicting no change between like cases. HSE06's isotropic hyperfine couplings were a median of 22% from 9 measured ones. That missed our marks, but beat predicting no change between like cases. This stack's HSE06 barrier for holes from Si into amorphous SiO₂, as a mean over its interfaces, is 0.91 eV (20%) under the median of 4 laboratories' measurements. This stack's HSE06 barrier for holes from amorphous HfO₂ into amorphous SiO₂, as a mean over its interfaces, is 0.26 eV (25%) under the median of 2 laboratories' measurements. This stack's HSE06 barrier for electrons from the valence edge of Si into amorphous SiO₂, as a mean over its interfaces, is 0.33 eV (8%) under the median of 2 laboratories' measurements. A 4×4 k-mesh moved r²SCAN's formation energies of seven defects by up to 0.03 eV (about 1%) in a stack on Si that is 12 Å wide, and a Si vacancy's by 0.18 eV (about 5%) in one of 11 Å. The search for forms had one round unless the method says two, and it can miss a lower one, above all in a glass. After one round, a harder search put some charge over 0.1 eV lower in r²SCAN in 18 of 70 random defects, by 0.55 eV on average (19% of those formation energies) and up to 1.3. After two, a third round did so in 8 of 50 others, by 0.47 eV on average (23% of those formation energies) and up to 1.0. A state with fewer than two unpaired electrons had our DFT code's light search for lower electronic states, and its standard one lowered none of 180 such states. In 139 defects, VASP's r²SCAN levels on the same structures differed by 0.02 eV on average (0.8% of the first layer's HSE06 gap).", "notes": ["In HSE06's charge −2 the added atom has pushed one of the stack's own over 2 Å away. The place given is the added atom's, and the trap may lie several Å from it.", "The defect may have further levels in its own layer's wider gap, since a charge whose orbital lies in the bands of Si can't be kept on it here.", "In charge −1 it lies 0.2 Å into the amorphous HfO₂ from interface 3, the second interface of SiO₂ with HfO₂.", "At a level outside the gap of Si, one of the two charges would in time give its carrier to those bands. It stays at the defect here, since this thin cell's gap is wider or its own atoms hold it."], "conventions": "Edges, levels and orbitals count from each functional's own valence edge of Si, where that layer comes nearest to the defect. A formation energy has the Fermi level there, and exchanges atoms with O₂ molecules. Atoms keep their numbers in the clean stack. The near atoms' places count from the defect's centre, with z across the layers. Each is at its periodic image nearest that, so a bond may cross the cell's edge. An IAO charge is an atom's charge in our DFT code's intrinsic atomic orbitals. A distortion includes any shift of whole layers against each other, which so small a cell can exaggerate.", "band_edges_eV": {"HSE06": {"Si": {"valence": 0.0, "conduction": 1.13}, "amorphous HfO₂": {"valence": -2.63, "conduction": 2.92}, "amorphous SiO₂": {"valence": -3.24, "conduction": 4.23}}, "HISS": {"Si": {"valence": 0.0, "conduction": 1.41}, "amorphous HfO₂": {"valence": -3.01, "conduction": 3.35}, "amorphous SiO₂": {"valence": -3.72, "conduction": 4.82}}, "TASK": {"Si": {"valence": 0.0, "conduction": 1.0}, "amorphous HfO₂": {"valence": -2.38, "conduction": 2.93}, "amorphous SiO₂": {"valence": -2.99, "conduction": 5.51}}, "r²SCAN": {"Si": {"valence": 0.0, "conduction": 0.76}, "amorphous HfO₂": {"valence": -2.14, "conduction": 2.3}, "amorphous SiO₂": {"valence": -2.68, "conduction": 3.68}}, "G₀W₀ from HSE06, in the bulk crystal, on HSE06's scale, with no like correction to the defect's levels": {"known_error": "G₀W₀'s edges aren't shown to be better than the hybrids'. It has no vertex terms or vibrations, its gap of Si is 1.41 eV, or 26% over the 1.12 measured at room temperature, and a start from r²SCAN made seven crystals' gaps 6 to 15% narrower.", "Si": {"valence": -0.55, "conduction": 0.86}}}, "lowest held charges as the Fermi level rises through the gap of Si": {"HSE06": ["−2"], "HISS": ["−2"], "TASK": ["−2"], "r²SCAN": ["−2"]}, "charge_transition_levels": [{"charges": "0/−1", "eV": {"HSE06": 0.04, "HISS": 0.12, "TASK": -0.61, "r²SCAN": -0.44}, "against Si": {"in the gap": ["HSE06", "HISS"], "under the valence edge": ["TASK", "r²SCAN"]}, "in_HSE06": {"both_charges_can_be_the_lowest": false, "mass_weighted_distortion_angstrom_root_u": 13.4, "note": "The two charges differ in their bonds, so the distortion and any relaxation energy include that rebonding, which may have a barrier.", "from the edges of Si, eV": {"over_valence": 0.04, "under_conduction": 1.08}, "from the edges of amorphous HfO₂, eV": {"over_valence": 2.68, "under_conduction": 2.88}, "from the edges of amorphous SiO₂, eV": {"over_valence": 3.29, "under_conduction": 4.19}, "eV in a cell of twice the area": 0.03}}, {"charges": "0/−2", "eV": {"HSE06": -0.51, "HISS": -0.38, "TASK": -0.96, "r²SCAN": -0.87}, "against Si": {"under the valence edge": ["HSE06", "HISS", "TASK", "r²SCAN"]}, "in_HSE06": {"both_charges_can_be_the_lowest": true, "note": "The two charges differ in their bonds, so the distortion and any relaxation energy include that rebonding, which may have a barrier.", "from the edges of Si, eV": {"over_valence": -0.51, "under_conduction": 1.64}, "from the edges of amorphous HfO₂, eV": {"over_valence": 2.12, "under_conduction": 3.43}, "from the edges of amorphous SiO₂, eV": {"over_valence": 2.73, "under_conduction": 4.74}, "eV in a cell of twice the area": -0.55}}, {"charges": "−1/−2", "eV": {"HSE06": -1.07, "HISS": -0.89, "TASK": -1.3, "r²SCAN": -1.3}, "against Si": {"under the valence edge": ["HSE06", "HISS", "TASK", "r²SCAN"]}, "in_HSE06": {"both_charges_can_be_the_lowest": false, "note": "The two charges differ in their bonds, so the distortion and any relaxation energy include that rebonding, which may have a barrier.", "from the edges of Si, eV": {"over_valence": -1.07, "under_conduction": 2.19}, "from the edges of amorphous HfO₂, eV": {"over_valence": 1.57, "under_conduction": 3.99}, "from the edges of amorphous SiO₂, eV": {"over_valence": 2.17, "under_conduction": 5.3}, "eV in a cell of twice the area": -1.13}}], "U = E(q+1) + E(q−1) − 2E(q), in eV, by q": {"−1": {"HSE06": -1.11, "HISS": -1.01, "TASK": -0.68, "r²SCAN": -0.86}}, "charge_states": [{"charge": "0", "formation_energy_eV": {"HSE06": 1.21, "HISS": 1.24, "r²SCAN": 1.04}, "in_HSE06": {"net_spin_moment_mu_B": 0, "atoms": [{"atom": "O291", "bonds_angstrom": {"O156": 1.475, "Hf238": 2.152, "Hf199": 2.155}, "bond_angles_degrees": [72.2, 74.6, 95.9], "iao_charge": -0.4}], "new_bonds_angstrom": {"O156–O291": 1.47, "Hf199–O291": 2.16, "Hf238–O291": 2.15}, "largest_move_of_a_host_atom_angstrom": {"within 5 Å": 0.48, "beyond": 0.11}, "included_correction_for_periodic_images_eV": 0.0, "near_atoms_angstrom": {"O291": [0.0, 0.0, 0.0], "O156": [-1.2, 0.42, 0.75], "Hf238": [-0.47, 2.01, -0.6], "Hf199": [-1.67, -0.93, -1.01], "O257": [-1.34, -2.15, 0.64], "O173": [1.18, 1.91, -1.47], "O171": [-1.66, 0.96, -1.87], "Hf198": [-0.89, -1.1, 2.32], "O144": [-0.33, -1.17, -2.55], "O245": [0.97, -0.69, 2.7], "O248": [2.4, -2.08, -1.17], "O271": [2.91, 0.95, 1.84], "Si134": [2.54, -0.32, 2.74], "O240": [1.85, 3.09, 1.15], "O182": [-1.91, 3.23, 0.51], "O139": [-2.25, 0.07, 3.08], "O158": [-3.71, -0.67, -0.86]}}, "change of HSE06's formation energy in a cell of twice the area, eV": 0.0, "higher_forms_without_the_electronic_search": {"r²SCAN": [{"eV_higher": 0.14, "net_spin_moment_mu_B": 0, "new_bonds_angstrom": {"O156–O158": 1.5, "O156–Hf258": 2.12, "Hf198–O291": 2.13, "Hf199–O291": 2.1, "Hf238–O291": 2.01}, "broken_bonds_angstrom": {"O156–Hf198": 3.32, "O156–Hf238": 4.02}}, {"eV_higher": 0.4, "net_spin_moment_mu_B": 0, "new_bonds_angstrom": {"Hf198–O291": 2.02, "O245–O291": 1.51}}, {"eV_higher": 0.6, "net_spin_moment_mu_B": 0, "new_bonds_angstrom": {"Hf188–O291": 2.52, "Hf198–O291": 2.22, "O245–O291": 1.51}}, {"eV_higher": 0.81, "net_spin_moment_mu_B": 0, "new_bonds_angstrom": {"Si151–O291": 1.71, "Si200–O291": 1.71, "Hf238–O240": 2.14, "O240–O291": 1.48}, "broken_bonds_angstrom": {"Si151–O240": 2.51, "Si200–O240": 2.68}}, {"eV_higher": 1.21, "net_spin_moment_mu_B": 0, "new_bonds_angstrom": {"Si134–O291": 1.65, "O271–O291": 1.49}, "broken_bonds_angstrom": {"Si134–O271": 2.22}}, {"eV_higher": 2.07, "net_spin_moment_mu_B": 0, "new_bonds_angstrom": {"Si200–O291": 1.75, "O271–O291": 1.53}}]}}, {"charge": "−1", "formation_energy_eV": {"HSE06": 1.26, "HISS": 1.36, "r²SCAN": 0.6}, "in_HSE06": {"net_spin_moment_mu_B": 1, "atoms": [{"atom": "O291", "bonds_angstrom": {"Hf238": 2.084, "Hf198": 2.201}, "bond_angles_degrees": [117.2], "iao_charge": -0.49}], "new_bonds_angstrom": {"Hf198–O291": 2.2, "Hf238–O291": 2.08}, "largest_move_of_a_host_atom_angstrom": {"within 5 Å": 0.74, "beyond": 0.16}, "hirshfeld_spins": {"O291": 0.77, "O156": 0.15}, "hyperfine_couplings_MHz": [{"atom": "O291", "isotope": "O-17", "isotropic": -47.3, "principal_values": [-303.2, 79.6, 81.7]}, {"atom": "O156", "isotope": "O-17", "isotropic": -64.2, "principal_values": [-119.7, -36.6, -36.4]}, {"atom": "Hf199", "isotope": "Hf-177", "isotropic": 22.9, "principal_values": [20.0, 20.2, 28.4]}, {"atom": "Hf238", "isotope": "Hf-177", "isotropic": -25.4, "principal_values": [-26.3, -26.2, -23.7]}], "localised_orbitals": [{"eV": -2.36, "spin": "down", "filling": 1.0, "share_on_the_near_atoms": 0.73, "largest_shares": {"O291": 0.36, "O173": 0.21, "O156": 0.07}}, {"eV": 1.32, "spin": "down", "filling": 0.0, "share_on_the_near_atoms": 0.97, "largest_shares": {"O291": 0.68, "O156": 0.14}}], "included_correction_for_periodic_images_eV": -0.02, "near_atoms_angstrom": {"O156": [-1.58, 0.34, 0.36], "O291": [0.09, 1.14, 1.38], "Hf238": [-0.5, 1.9, -0.47], "Hf198": [-0.77, -0.8, 1.99], "O173": [1.13, 1.48, -1.41], "O257": [-1.12, -2.07, 0.36], "Hf199": [-1.85, -0.9, -1.2], "O171": [-1.66, 1.01, -2.03], "O144": [-0.32, -1.17, -2.57], "O245": [1.1, -0.95, 2.63], "O248": [2.42, -2.11, -1.18], "O271": [2.88, 0.97, 1.92], "O139": [-2.16, 0.14, 3.03], "Si134": [2.59, -0.38, 2.74], "O182": [-1.87, 3.26, 0.53], "O240": [2.0, 3.21, 1.17], "O158": [-3.85, -0.77, -0.99]}}, "change of HSE06's formation energy in a cell of twice the area, eV": -0.02}, {"charge": "−2", "formation_energy_eV": {"HSE06": 0.19, "HISS": 0.47, "r²SCAN": -0.7}, "in_HSE06": {"net_spin_moment_mu_B": 0, "atoms": [{"atom": "O291", "bonds_angstrom": {"Hf238": 2.033, "Hf198": 2.066, "Hf199": 2.18}, "bond_angles_degrees": [89.9, 100.5, 138.6], "iao_charge": -0.77}, {"atom": "O156", "bonds_angstrom": {"Hf258": 1.962, "Hf199": 2.166, "Hf238": 2.261}, "bond_angles_degrees": [84.5, 107.9, 149.0], "iao_charge": -0.77, "iao_charge_in_the_clean_stack": -0.77}, {"atom": "Hf198", "bonds_angstrom": {"O139": 1.953, "O245": 1.954, "O257": 2.044, "O273": 2.054, "O291": 2.066}, "iao_charge": 1.64, "iao_charge_in_the_clean_stack": 1.66}], "new_bonds_angstrom": {"O156–Hf258": 1.96, "Hf198–O291": 2.07, "Hf199–O291": 2.18, "Hf238–O291": 2.03}, "broken_bonds_angstrom": {"O156–Hf198": 3.36}, "largest_move_of_a_host_atom_angstrom": {"within 5 Å": 2.01, "beyond": 0.19}, "included_correction_for_periodic_images_eV": -0.3, "near_atoms_angstrom": {"O291": [-0.36, 0.1, 0.32], "Hf238": [-0.72, 1.92, -0.5], "Hf199": [-1.86, -0.79, -1.0], "Hf198": [-0.76, -0.92, 2.07], "O173": [0.99, 1.88, -1.38], "O257": [-1.53, -2.08, 0.58], "O171": [-1.58, 1.0, -2.12], "O144": [-0.42, -1.19, -2.53], "O156": [-2.68, 0.93, 0.03], "O245": [1.06, -0.65, 2.73], "O248": [2.36, -2.09, -1.15], "O139": [-2.16, 0.24, 2.8], "O271": [2.94, 1.03, 1.87], "Si134": [2.62, -0.27, 2.74], "O182": [-1.82, 3.4, 0.56], "O240": [2.02, 3.22, 1.17], "O158": [-3.88, -0.81, -1.12], "O273": [-1.27, -2.54, 3.22], "Hf258": [-4.64, 0.87, -0.16]}}, "change of HSE06's formation energy in a cell of twice the area, eV": -0.08, "higher_forms_without_the_electronic_search": {"HSE06": [{"eV_higher": 0.08, "net_spin_moment_mu_B": 0, "new_bonds_angstrom": {"O135–Hf282": 2.34, "O150–Hf238": 2.32, "O156–Hf258": 2.01, "O156–Hf259": 2.39, "O160–Hf282": 2.19, "O171–Hf234": 2.17, "Hf198–O291": 2.15, "Hf199–O291": 2.08, "O237–Hf260": 2.41, "Hf238–O240": 2.34, "Hf238–O291": 2.03}, "broken_bonds_angstrom": {"O156–Hf198": 4.01, "O156–Hf238": 3.1, "O169–Hf282": 3.03, "O171–Hf238": 3.32, "Hf199–O207": 3.21}}], "r²SCAN": [{"eV_higher": 0.06, "net_spin_moment_mu_B": 0, "new_bonds_angstrom": {"O135–Hf282": 2.38, "O150–Hf238": 2.33, "O156–Hf258": 2.03, "O156–Hf259": 2.36, "O160–Hf282": 2.19, "O171–Hf234": 2.18, "Hf198–O291": 2.15, "Hf199–O291": 2.08, "O237–Hf260": 2.42, "Hf238–O240": 2.32, "Hf238–O291": 2.03}, "broken_bonds_angstrom": {"O156–Hf198": 4.02, "O156–Hf238": 3.12, "O169–Hf282": 3.01, "O171–Hf238": 3.32, "Hf199–O207": 3.22}}, {"eV_higher": 0.23, "net_spin_moment_mu_B": 0, "new_bonds_angstrom": {"O180–Hf238": 2.38, "Hf198–O291": 2.11, "Hf218–O290": 2.26, "Hf238–O240": 2.45, "Hf238–O291": 1.87}, "broken_bonds_angstrom": {"O131–Hf218": 3.38, "O135–Hf218": 3.53, "O171–Hf238": 3.75, "Hf238–O290": 3.25, "Hf259–O290": 2.87}}, {"eV_higher": 0.32, "net_spin_moment_mu_B": 0, "new_bonds_angstrom": {"O180–Hf238": 2.37, "Hf198–O291": 2.1, "Hf238–O240": 2.44, "Hf238–O291": 1.87}, "broken_bonds_angstrom": {"O131–Hf218": 3.18, "O135–Hf218": 3.5, "O171–Hf238": 3.76, "Hf238–O290": 3.17}}, {"eV_higher": 0.39, "net_spin_moment_mu_B": 0, "new_bonds_angstrom": {"O180–Hf238": 2.44, "Hf198–O291": 2.08, "Hf238–O240": 2.44, "Hf238–O291": 1.88}, "broken_bonds_angstrom": {"O135–Hf218": 3.24, "O171–Hf238": 3.65, "Hf238–O290": 2.97}}, {"eV_higher": 0.54, "net_spin_moment_mu_B": 0, "new_bonds_angstrom": {"Si134–O291": 1.75, "Hf178–O204": 2.71, "O180–Hf238": 2.37, "Hf198–O291": 2.33, "Hf218–O290": 2.24, "Hf238–O240": 2.48, "Hf238–O291": 1.97}, "broken_bonds_angstrom": {"O131–Hf218": 3.13, "O135–Hf218": 3.34, "O171–Hf238": 3.64, "Hf238–O290": 3.29, "Hf259–O290": 3.0}}, {"eV_higher": 0.59, "net_spin_moment_mu_B": 0, "new_bonds_angstrom": {"Si134–O291": 1.75, "O180–Hf238": 2.52, "Hf198–O291": 2.27, "Hf238–O240": 2.43, "Hf238–O291": 2.04}, "broken_bonds_angstrom": {"O135–Hf218": 2.85, "O171–Hf238": 3.55, "Hf238–O290": 3.01}}, {"eV_higher": 0.7, "net_spin_moment_mu_B": 0, "new_bonds_angstrom": {"O160–Hf282": 2.83, "Hf198–O291": 2.02, "Hf199–O262": 2.53, "Hf238–O291": 1.92}}]}}], "to_add_to_HSE06's_formation_energies_eV": {"with O from amorphous HfO₂ that is in equilibrium with the element Hf": 5.2, "with O from amorphous SiO₂ that is in equilibrium with the element Si": 4.29}, "agreement_of_the_functionals": {"formation_energies_of_one_sign": "2 of 3"}, "run_times": ["r²SCAN relaxation in our DFT code (290 atoms): 198 s on 16 vCPUs (AMD EPYC).", "search of the defect's forms with the learned potential PET-MAD, 2 runs (291 atoms): 894 to 1,173 s each on 16 vCPUs (AMD EPYC).", "r²SCAN single point with a search for lower states in our DFT code (290 atoms): 184 s on 32 vCPUs (AMD EPYC).", "r²SCAN rough single points on the proposed forms in our DFT code, 7 runs (291 atoms): 230 to 347 s each on 16 vCPUs (AMD EPYC 9755, Intel Xeon 6975P-C).", "r²SCAN relaxation in our DFT code, 29 runs (290 to 291 atoms): 15 to 65 s each on one H100.", "relaxations with a learned potential, and not DFT, 5 runs (291 atoms): 11 to 23 s each on one shared H100.", "r²SCAN single point with a search for lower states in our DFT code, 4 runs (291 atoms): 20 s each on one H100.", "HSE06 relaxation in our DFT code (290 atoms): 464 s on 32 vCPUs (AMD EPYC).", "HSE06 single point with a search for lower states in our DFT code (290 atoms): 86 s on one H200.", "HSE06 relaxation in our DFT code, 9 runs (291 to 581 atoms): 26 to 216 s each on one H100.", "HSE06 single point with a search for lower states in our DFT code, 3 runs (291 atoms): 70 to 83 s each on one H100.", "HISS single point with a search for lower states in our DFT code, 3 runs (291 atoms): 92 to 94 s each on one H100.", "HISS single point with a search for lower states in our DFT code (290 atoms): 100 s on one H200.", "TASK single point with a search for lower states in our DFT code, 3 runs (291 atoms): 20 s each on one H100.", "TASK single point with a search for lower states in our DFT code (290 atoms): 185 s on 32 vCPUs (AMD EPYC)."]}